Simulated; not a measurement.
{"formula": "K3ScSb2", "space_group": "Ibam", "property": "electric field gradients and quadrupole couplings", "method": {"name": "r²SCAN+rVV10", "program": "dft", "known_error": "In our tests on 74 crystals, 83 quadrupole couplings of various elements lay typically 10% from the measured ones, and within 25% four times in five, though small ones can be far off."}, "notes": ["The gradients are for atoms at rest. Vzz is the tensor's principal value of largest size. A coupling is the size of eQVzz/h, for the isotope's tabulated quadrupole moment Q (Stone, IAEA, INDC(NDS)-0833, 2021). A site's number counts its element's sites in the structure's order.", "Spin–orbit coupling is left out, which can move the gradients at and beside Sb. In our tests it moved some heavy elements' by next to nothing, and Bi's in Bi₂Se₃ by over half.", "The remaining notes are on the crystal's structure and ground state.", "The gap in r²SCAN+rVV10 is typically 20 to 30% too narrow, by our tests."], "caution": "Some of these results are doubtful; see the notes after them.", "values": {"sites": {"K1": {"Vzz_1e21_V_per_m2": -3.08, "asymmetry": 0.1, "isotope": "39K", "quadrupole_coupling_size_MHz": 4.49, "highest_NQR_line_MHz": 2.25}, "K2": {"Vzz_1e21_V_per_m2": 1.88, "asymmetry": 0.94, "isotope": "39K", "quadrupole_coupling_size_MHz": 2.75, "highest_NQR_line_MHz": 1.56}, "Sc": {"Vzz_1e21_V_per_m2": -1.91, "asymmetry": 0.19, "isotope": "45Sc", "quadrupole_coupling_size_MHz": 10.2, "highest_NQR_line_MHz": 2.17}, "Sb": {"Vzz_1e21_V_per_m2": 5.99, "asymmetry": 0.23, "Vzz_axis": "at 82° to its shortest bond (to Sc)", "isotope": "121Sb", "quadrupole_coupling_size_MHz": 78.6, "highest_NQR_line_MHz": 23.3}}}, "structure": {"cell": {"a": 8.259, "b": 15.762, "c": 7.222}, "sites": [["K", "4a", 0, 0, 0.25], ["K", "8j", 0.2102, 0.3168, 0], ["Sc", "4b", 0.5, 0, 0.25], ["Sb", "8j", 0.1934, 0.5998, 0]], "relaxed_in": "r²SCAN+rVV10", "starting_structure": "a calculated one from the Alexandria database"}, "ground_state": {"method": "r²SCAN+rVV10", "program": "dft", "energy_above_hull_meV_per_atom": 0, "magnetic_order": "none"}, "notes_on_the_results": {"notes": ["By Löwdin's projections, Sb's p orbital along the axis of Vzz holds 1.52 electrons, and the two across it 1.51 each on average. These counts move charge from anions to cations, so they compare only between sites with like neighbours, and to about 0.03 electron. In our tests an imbalance of under 0.2 electron followed the gradient poorly.", "Where the asymmetry is near 1, Vzz's sign and axis say little."]}, "run_times": {"this_property": ["r²SCAN+rVV10 single point with electric field gradients (12 atoms, 75 k-points): 69 s on 4 vCPUs (Intel Xeon).", "r²SCAN+rVV10 single point (12 atoms, 75 k-points): 55 s on 4 vCPUs (Intel Xeon).", "Together these used 8.3 vCPU-minutes."]}}